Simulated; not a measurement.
{"formula": "MoHS", "space_group": "P2_1/m", "property": "optical response and colour of a metal", "method": {"name": "r²SCAN+rVV10", "program": "dft", "known_error": "In our tests on 21 metals, its reflectance near 633 nm missed the measured one by 4 percentage points in the median, but by 19 to 28 in copper, TiN and AuAl₂, and in an earlier test by 38 in VN."}, "notes": ["The spectrum is that of independent particles, without local fields or spin–orbit coupling. The free electrons' damping isn't calculated, but taken as 0.1 eV. The transitions between bands are smeared by 0.1 eV, and their lifetimes, which would smooth peaks and dips, are left out.", "A reflectance is a flat surface's at normal incidence, and the colour is that of its mirror reflection in daylight. They and ε are means over polarisations. The film is free-standing and has that mean ε, and the sunlight is AM1.5G. The sphere is far smaller than the wavelength, and a value for a range is a mean over photon energy.", "Local fields would change ε most for light polarised perpendicular to its layers.", "The lowest plasmon is taken as the first energy at which ε₁ rises through zero with an ε₂ under 2, or under 5 if that zero is sharp. The strongest peak of energy loss can lie far higher. Over 8 eV ε₁ often grazes zero, so the plasmon can be many eV wide, and another zero could have counted. Its energy hasn't been tested against measurement."], "structure": {"cell": {"a": 4.761, "b": 3.108, "c": 6.057, "beta": 105.3}, "sites": [["Mo", "2e", 0.2368, 0.25, 0.0186], ["H", "2e", 0.6464, 0.25, 0.151], ["S", "2e", 0.8211, 0.25, 0.704]], "relaxed_in": "r²SCAN+rVV10", "starting_structure": "a calculated one from the Alexandria database"}, "values": {"unscreened_plasma_energy_of_free_electrons_eV": 3.05, "least_unscreened_plasma_energy_over_polarisations_eV": 0.93, "polarisation_of_plasmon_and_onset": "in the direction in which the crystal conducts best", "lowest_plasmon_eV": 21.84, "interband_onset_eV": 0.48, "reflectance_percent": {"450 nm": 31, "550 nm": 32, "633 nm": 32, "650 nm": 32}, "permittivity_at_633_nm": {"ε1": 6.6, "ε2": 6.6}, "interband_ε2": {"0.5 eV": 4.5, "0.75 eV": 10, "1 eV": 10, "1.25 eV": 7.2, "1.5 eV": 5.3, "2 eV": 6.0, "3 eV": 8.2, "5 eV": 7.4}, "colour_CIELAB": {"L*": 63, "a*": -1, "b*": -1, "C*": 1}, "sunlight_absorbed_by_an_opaque_piece_percent": 65, "daylight_through_a_10_nm_film_percent": 51, "width_of_hyperbolic_range_eV": 0.24, "absorption_of_a_small_sphere_in_water_um2_per_um3": {"400 to 700 nm": 8.3, "700 to 1350 nm": 6.3}, "mean_interband_ε2_from_800_to_2500_nm": 8.2}, "ground_state": {"method": "r²SCAN+rVV10", "program": "dft", "energy_above_hull_meV_per_atom": 85, "magnetic_order": "none"}, "notes_on_the_results": {"notes": ["The free electrons' plasma energy is 3.05 eV (4.1 along b, 3.2 along a and 0.9 perpendicular to the ab plane). The plasmon is given for light polarised in the direction in which the crystal conducts best. That polarisation's ε₁ first rises through zero at 1.44 eV, but with an ε₂ of 4.4 that is too damped to count as a plasmon. With such a loss a zero counts only if its width is under a fifth of its energy, and this one's width is 0.29 eV, which depends on the assumed damping. The lowest zero that is sharp, or has little loss, is the plasmon at 21.84 eV.", "Up to 8 eV, the mean ε₂ of the transitions between bands has local peaks of 9.9 at 0.8 eV, 7.4 at 1.8 eV, 14 at 4.3 eV and 9.1 at 6.0 eV. For light polarised in the direction in which the crystal conducts best, the ε₂ of the transitions between bands first reaches 1 at 0.48 eV. A clear window, in which it stays under 1 just above the plasmon, is looked for only where the plasmon lies under 5 eV.", "At 633 nm, by axis, ε is 3.1 + 13i at 8° from a, 7.0 + 4.8i along b and 9.8 + 2.0i nearly perpendicular to the ab plane. Depending on the polarisation, the reflectance runs from 26 to 43%, a contrast of 17 points.", "Between 0.5 and 5 eV, a small sphere of it in water absorbs with its most prominent peak at 1.39 eV, where its cross-section for each volume is 11 μm² per μm³ and ε is −1.7 + 5.2i for the polarisation that absorbs most. By 5 eV that cross-section has risen further, to 41. The sphere's plasmon needs ε₁ near −3.5 and a small ε₂.", "From 0.36 eV to 0.60 eV the crystal is hyperbolic: ε₁ is negative for one polarisation and positive for another, and in both larger in size than ε₂. The loss matters least at 0.43 eV, where ε is −63 + 20i along b and 4.0 + 1.3i perpendicular to the ab plane. Its lower end is set by the positive ε₁, and just beyond it ε is 1.9 + 2.1i perpendicular to the ab plane. Its upper end is set by the negative ε₁, and just beyond it ε is −15 + 16i along b."]}, "run_times": {"this_property": ["r²SCAN+rVV10 single point with independent-particle optics (6 atoms, 672 k-points, 336-point k-mesh for the optics, 60 bands, k·p interpolation between the k-points): 53 s on 4 vCPUs (Intel Xeon)."]}}